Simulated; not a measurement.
{"formula": "Rb3FeBr5", "space_group": "Ibam", "property": "Bader charges", "method": {"name": "r²SCAN+U+rVV10 (U = 2.5 eV on Fe), with Bader's analysis of the density", "program": "our DFT code", "known_error": "In our tests on over 100 crystals, our DFT code's and VASP's mean charges of an element differed by 0.01 e in the median, and by about 0.3 e at most, in perchlorates, where our DFT code's match a calculation with all the electrons."}, "notes": ["Sites are numbered by element in the order of the structure's list, and are given only where an element's atoms differ by 0.05 e or more.", "A Bader charge is not an oxidation state: in a salt it's usually smaller, and in an alloy it also counts how the atoms share the space.", "Our own script averages the atoms' charges, and gives any maximum of the density on a bond between two like atoms of a non-metal or metalloid to those atoms.", "The remaining notes are on the crystal's structure and ground state.", "In our tests on five chlorides and bromides, the gap in r²SCAN with a U was up to 1.5 eV too narrow.", "r²SCAN+U+rVV10 can choose the wrong magnetic order, or give one to a crystal that really has none.", "With a U, an order of the d orbitals can distort a crystal far more than it really does."], "caution": "The crystal's structure or ground state is in some doubt; see the notes after the results.", "values": {"mean_charges_e": {"Rb": 0.85, "Fe": 1.18, "Br": -0.75}, "charges_of_unlike_sites_e": {"Br1": -0.83, "Br2": -0.72}, "mean_basin_volumes_Å3": {"Rb": 28.4, "Fe": 14.2, "Br": 41.5}}, "structure": {"cell": {"a": 8.98, "b": 9.099, "c": 15.006}, "sites": [["Rb", "4a", 0, 0, 0.25], ["Rb", "8j", 0.1551, 0.3452, 0], ["Fe", "4b", 0.5, 0, 0.25], ["Br", "4c", 0, 0, 0], ["Br", "16k", 0.1492, 0.3457, 0.3491]], "relaxed_in": "r²SCAN+U+rVV10 (U = 2.5 eV on Fe)", "starting_structure": "a calculated one from the Alexandria database"}, "ground_state": {"method": "r²SCAN+U+rVV10", "program": "our DFT code", "energy_above_hull_meV_per_atom": 2, "magnetic_order": "antiferromagnetic", "kind_of_order_is_decided_in_this_method": false}, "notes_on_the_results": {"notes": ["The remaining notes are on the crystal's structure and ground state.", "The crystal's relaxation began in space group I4/mcm with 18 atoms in the primitive cell, and didn't keep that symmetry.", "The magnetic order is undecided, since the lowest states are too close to rank with confidence.", "The gap depends on the order: in r²SCAN+U+rVV10 and on the same k-points, another state, with a net moment of 4.0 μB per formula unit, has a gap that is 0.10 eV narrower."]}, "run_times": {"this_property": ["Our DFT code, r²SCAN+U+rVV10 single point with Bader charges (18 atoms, 72 k-points, spin-polarised): 89 s on 16 vCPUs (Intel Xeon)."]}}